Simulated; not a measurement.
{"molecule": "HfI(NMe2)3", "what": "The cross section and rate for the ionisation of tris(dimethylamido)iodohafnium by electrons, with its polarisability, in the gas", "formula": "C6H18HfIN3", "ligands": {"NMe2": "dimethylamido"}, "about": "Each species is calculated as one molecule in vacuum, in its lowest form found. Molecules are chosen to fill series, and some have never been made.", "series": ["The ions of Hf(NMe2)3X, in the gas", "The ions of HfI₄₋ₙ(NMe2)ₙ, in the gas", "The ions of HfI(NMe2)ₙ, in the gas"], "method": {"structure": "The lowest form found of the neutral, a singlet, from starts that the learned potential OrbMol-v2 proposed. It was relaxed in ωB97X-D3(BJ), in PySCF.", "cross_section": "The binary-encounter-Bethe (BEB) model of Kim and Rudd (Phys. Rev. A 50, 3954), a formula with no fitted constant, on the binding and kinetic energies of Hartree–Fock orbitals from PySCF 2.15.1. Those are in def2-TZVP. The level with the largest share (50%) of the orbital that ωB97X-D3(BJ)'s ion lacks is moved to ωB97M-V's vertical ionisation energy, as is any that lies above that, and the others keep Hartree–Fock's energies, which are often too deep. The rates depend strongly on those levels, so they're rougher than the peak. It's the total over all the ions that a collision gives, but leaves out excitation followed by autoionisation. Orbitals of like energies are listed together. Atoms beyond Ne have that basis uncontracted, and SBKJC core potentials, after Huo and Kim (Chem. Phys. Lett. 319, 576). Ionisation from those cores is left out.", "on_G₀W₀'s_levels": "The same sum, on ωB97X-D3(BJ)'s orbitals in that basis, with their binding energies from PySCF's G₀W₀ (density-fitted, by analytic continuation), and with no level moved. Each estimates a band of the photoelectron spectrum, without spin–orbit coupling, though beyond about 20 eV a real band often breaks up into satellites. Levels that DFT puts deeper than 40 eV only keep DFT's energies, and are marked so. A level's make-up is Löwdin's, in the free atoms' orbitals.", "dipole_and_polarisability": "ωB97M-V without its VV10 term, in PySCF, with all electrons in x2c-TZVPPall and diffuse functions. The polarisability is the electronic part alone, from the dipole in small static fields."}, "checks_against_measurements": ["On 1 measured peak cross section of a transition metal's compound, BEB on Hartree–Fock's levels is off by 0.30 Å² (2.0%), but that is too few to judge. BEB on G₀W₀'s levels is off by 9.7%.", "The rates, and the cross sections away from the peak, aren't checked.", "On 23 measured first photoelectron bands of transition metals' compounds (mostly closed shells), G₀W₀ is off by a mean of 0.25 eV (2.6%) and at most 0.7 eV, which passes the limit of 5% that was set beforehand. Their deeper levels aren't checked.", "On 16 measured polarisabilities (of hydrides, halides, three metallocenes and OsO4), ωB97M-V is off by a mean of 0.31 Å³ (3.6%), which passes the limit of 6% that was set beforehand, as do its trends. It had no case like this one, so this counts as unchecked."], "vertical_ionisation_energy_eV": {"ωB97M-V": 8.11, "PBE0-D3(BJ)": 7.74, "r²SCAN-D4": 7.41, "B2GP-PLYP-D3(BJ)": 8.07}, "Hartree–Fock_orbitals_[binding_eV,kinetic_eV,electrons]": [[9.3, 27.5, 4, "moved to the ionisation energy"], [9.6, 38.4, 2], [10.0, 24.9, 4], [10.8, 17.2, 2], [12.7, 40.7, 6], [14.1, 33.4, 6], [14.8, 27.5, 6], [16.4, 33.5, 6], [17.0, 27.7, 10], [17.6, 27.9, 2], [22.5, 39.7, 6], [23.3, 11.0, 2], [26.0, 36.7, 6], [32.1, 47.2, 6], [44.8, 42.8, 6], [81.3, 33.1, 2], [306.3, 436.0, 12], [422.7, 601.9, 6]], "BEB_cross_section_Å²": {"10 eV": 0.969, "12 eV": 2.94, "15 eV": 6.32, "20 eV": 13.1, "30 eV": 23.0, "50 eV": 30.9, "70 eV": 32.4, "100 eV": 31.3, "200 eV": 24.5, "500 eV": 14.3, "1000 eV": 8.62}, "its_peak": {"eV": 71, "Å²": 32.4}, "BEB_rate_coefficient_for_Maxwellian_electrons_m³_per_s": {"kT = 2 eV": {"value": 1.5e-15, "with_the_methods'_highest_and_lowest_ionisation_energies": [1.5e-15, 2.1e-15]}, "kT = 3 eV": {"value": 9.5e-15, "with_the_methods'_highest_and_lowest_ionisation_energies": [9.5e-15, 1.2e-14]}, "kT = 5 eV": {"value": 5.2e-14, "with_the_methods'_highest_and_lowest_ionisation_energies": [5.2e-14, 5.8e-14]}, "kT = 10 eV": {"value": 2.4e-13, "with_the_methods'_highest_and_lowest_ionisation_energies": [2.4e-13, 2.6e-13]}}, "on_G₀W₀'s_levels": {"G₀W₀_levels_[binding_eV,kinetic_eV,electrons,make-up]": [[8.5, 35.1, 4, "52% N 2p, 24% I 5p"], [8.6, 39.4, 2, "66% N 2p"], [9.3, 18.8, 4, "69% I 5p"], [10.1, 18.8, 2, "76% I 5p"], [11.4, 41.6, 6, "41% N 2p, 21% C 2p"], [13.2, 33.7, 6, "52% C 2p, 33% H 1s"], [13.9, 28.1, 6, "59% C 2p, 37% H 1s"], [15.1, 33.9, 6, "49% C 2p, 26% N 2p"], [15.5, 26.9, 2, "52% C 2p, 25% H 1s"], [15.6, 28.8, 8, "50% C 2p, 24% H 1s"], [16.1, 27.9, 2, "46% C 2p, 23% N 2p"], [19.8, 10.9, 2, "91% I 5s"], [19.9, 40.9, 6, "32% H 1s, 22% C 2s"], [23.0, 37.9, 6, "47% C 2s, 31% H 1s"], [27.2, 47.8, 6, "41% N 2s, 27% C 2s"], [40.5, 42.8, 6, "96% Hf 5p", "DFT's"], [72.6, 33.5, 2, "96% Hf 5s", "DFT's"], [280.3, 435.5, 12, "99% C 1s", "DFT's"], [391.7, 601.4, 6, "100% N 1s", "DFT's"]], "BEB_cross_section_Å²": {"10 eV": 1.11, "12 eV": 3.52, "15 eV": 7.73, "20 eV": 15.8, "30 eV": 27.0, "50 eV": 35.2, "70 eV": 36.5, "100 eV": 35.0, "200 eV": 27.2, "500 eV": 15.7, "1000 eV": 9.46}, "its_peak": {"eV": 68, "Å²": 36.5}, "BEB_rate_coefficient_for_Maxwellian_electrons_m³_per_s": {"kT = 2 eV": 1.7e-15, "kT = 3 eV": 1.1e-14, "kT = 5 eV": 6.2e-14, "kT = 10 eV": 2.8e-13}, "agreement": "Its first level, at 8.46 eV, is 3% above ωB97M-V's vertical ionisation energy without its spin–orbit shift. Its peak is 13% above that on Hartree–Fock's levels, and its rate at kT = 3 eV is 19% above theirs."}, "in_ωB97M-V": {"dipole_moment_D": 3.45, "mean_polarisability_Å³": 27.2}, "atoms_in_ωB97X-D3(BJ)_Å": "Hf 0.000 0.000 0.000; I -1.655 1.375 -1.701; C -1.891 -2.123 0.485; N -0.516 -1.948 0.049; C 0.151 -3.184 -0.290; H -2.520 -2.589 -0.298; H -2.353 -1.144 0.719; H -1.962 -2.742 1.400; H 0.198 -3.873 0.575; H -0.368 -3.717 -1.111; H 1.184 -2.983 -0.614; C -0.538 0.215 3.148; N -0.132 0.748 1.867; C 0.227 2.156 1.905; H 0.272 0.297 3.899; H -1.420 0.748 3.552; H -0.798 -0.850 3.051; H 0.517 2.511 0.896; H 1.086 2.348 2.576; H -0.617 2.792 2.232; C 3.127 0.681 -0.044; N 1.914 0.144 -0.617; C 2.081 -0.378 -1.963; H 3.918 -0.090 0.030; H 3.532 1.514 -0.651; H 2.933 1.061 0.971; H 2.418 0.401 -2.672; H 2.804 -1.215 -1.997; H 1.118 -0.764 -2.353", "run_times": ["ωB97X-D3(BJ) relaxations of a neutral species, with its vibrations, and its single points in four functionals and with spin–orbit coupling, and its ions at that structure, its Hartree–Fock orbitals and its dipole in small fields, in PySCF (29 atoms): 2,337 s on 16 vCPUs (AMD EPYC).", "ωB97X-D3(BJ) single points of a neutral and its cation, with the neutral's Hartree–Fock orbitals and G0W0 levels, in PySCF (29 atoms): 338 s on 16 vCPUs (AMD EPYC)."]}